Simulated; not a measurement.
{"formula": "LiRuSn4", "space_group": "I4/mcm", "property": "Bader charges", "method": {"name": "r²SCAN, with Bader's analysis of the density", "program": "our DFT code", "known_error": "In our tests on over 100 crystals, our DFT code's and VASP's mean charges of an element differed by 0.01 e in the median, and by about 0.3 e at most, in perchlorates, where our DFT code's match a calculation with all the electrons."}, "notes": ["A Bader charge is not an oxidation state: in a salt it's usually smaller, and in an alloy it also counts how the atoms share the space.", "Our own script averages the atoms' charges, and gives any maximum of the density on a bond between two like atoms of a non-metal or metalloid to those atoms.", "Electrons between the atoms, as in an electride, count as an atom's unless the density has a maximum there.", "The values leave out spin–orbit coupling."], "values": {"mean_charges_e": {"Li": 0.86, "Ru": -0.94, "Sn": 0.02}, "mean_basin_volumes_Å3": {"Li": 3.5, "Ru": 21.0, "Sn": 24.9}}, "structure": {"cell": {"a": 6.672, "c": 11.15}, "sites": [["Li", "4c", 0, 0, 0], ["Ru", "4a", 0, 0, 0.25], ["Sn", "16l", 0.1594, 0.6594, 0.138]], "relaxed_in": "r²SCAN", "starting_structure": "a measured one from the Crystallography Open Database"}, "ground_state": {"method": "r²SCAN", "program": "our DFT code", "energy_above_hull_meV_per_atom": 0, "magnetic_order": "none"}, "run_times": {"this_property": ["Our DFT code, r²SCAN single point with Bader charges (12 atoms, 432 k-points): 35 s on 4 vCPUs (AMD EPYC)."]}}